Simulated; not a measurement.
{"formula": "Rb2K3TlBr6", "space_group": "C2/m", "property": "Bader charges", "method": {"name": "r²SCAN+rVV10, with Bader's analysis of the density", "program": "our DFT code", "known_error": "In our tests on over 100 crystals, our DFT code's and VASP's mean charges of an element differed by 0.01 e in the median, and by about 0.3 e at most, in perchlorates, where our DFT code's match a calculation with all the electrons."}, "notes": ["Sites are numbered by element in the order of the structure's list, and are given only where an element's atoms differ by 0.05 e or more.", "A Bader charge is not an oxidation state: in a salt it's usually smaller, and in an alloy it also counts how the atoms share the space.", "Our own script averages the atoms' charges, and gives any maximum of the density on a bond between two like atoms of a non-metal or metalloid to those atoms.", "The values leave out spin–orbit coupling.", "The remaining notes are on the crystal's structure and ground state.", "Without spin–orbit coupling, the gap in r²SCAN+rVV10 of a halide of Tl or Pb is typically about 10% too narrow.", "With spin–orbit coupling a gap in r²SCAN+rVV10 is usually too narrow, so it needn't be nearer the real one than the gap without."], "values": {"mean_charges_e": {"Rb": 0.83, "K": 0.84, "Tl": 0.67, "Br": -0.81}, "charges_of_unlike_sites_e": {"Br1": -0.84, "Br2": -0.81, "Br3": -0.78}, "mean_basin_volumes_Å3": {"Rb": 29.0, "K": 22.1, "Tl": 34.3, "Br": 46.8}}, "structure": {"cell": {"a": 20.533, "b": 4.693, "c": 9.43, "beta": 103.7}, "sites": [["Rb", "4i", 0.3344, 0, 0.1692], ["K", "2a", 0, 0, 0], ["K", "4i", 0.3334, 0, 0.6663], ["Tl", "2c", 0, 0, 0.5], ["Br", "4i", 0.1639, 0, 0.0902], ["Br", "4i", 0.1675, 0, 0.574], ["Br", "4i", 0.4966, 0, 0.7517]], "relaxed_in": "r²SCAN+rVV10", "starting_structure": "a calculated one from the Alexandria database"}, "ground_state": {"method": "r²SCAN+rVV10", "program": "our DFT code", "energy_above_hull_meV_per_atom": 9, "magnetic_order": "none"}, "run_times": {"this_property": ["Our DFT code, r²SCAN+rVV10 single point with Bader charges (12 atoms, 96 k-points): 29 s on 16 vCPUs (Intel Xeon)."]}}